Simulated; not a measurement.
{"formula": "Ba3PtIn3Sn2", "space_group": "P-62m", "property": "Mössbauer parameters", "of": {"nucleus": "119Sn"}, "method": {"name": "r²SCAN", "program": "dft", "known_error": "In our tests its isomer shifts missed 27 measured ones by 0.12 mm/s on average, and its splittings were typically a quarter off, and too large for tin(II)."}, "notes": ["The parameters are for atoms at rest. Velocities are for the γ ray of 23.87 keV. The splitting has the sign of eQVzz, for the excited level's tabulated quadrupole moment Q of −132 mb (Stone, IAEA, INDC(NDS)-0833, 2021).", "The isomer shift is against CaSnO₃ or SnO₂, from the density at the nucleus by a straight line that is fitted to the measured shifts of 27 sites. How well it ranks similar crystals hasn't been tested.", "Spin–orbit coupling is left out, which can move the gradients at and beside Pt, In and Sn. In our tests it moved some heavy elements' by next to nothing, and Bi's in Bi₂Se₃ by over half."], "values": {"sites": {"Sn": {"isomer_shift_mm_per_s": 2.18, "quadrupole_splitting_mm_per_s": 2.61, "Vzz_1e21_V_per_m2": -31.5, "asymmetry": 0, "Vzz_axis": "along c"}}}, "structure": {"cell": {"a": 8.016, "c": 5.014}, "sites": [["Ba", "3f", 0.401, 0, 0], ["Pt", "1a", 0, 0, 0], ["In", "3g", 0.775, 0, 0.5], ["Sn", "2d", "1/3", "2/3", 0.5]], "relaxed_in": "r²SCAN", "starting_structure": "a calculated one from the Alexandria database"}, "ground_state": {"method": "r²SCAN", "program": "dft", "energy_above_hull_meV_per_atom": 114, "magnetic_order": "none"}, "notes_on_the_results": {"notes": ["By Löwdin's projections, Sn's valence shell holds 1.36 s and 2.84 p electrons, of which the p orbital along the axis of Vzz holds 1.18 electrons, and the two across it 0.83 each on average. These counts move charge from anions to cations, so they compare only between sites with like neighbours, and to about 0.03 electron. In our tests such counts followed large changes of a gradient, but not always those of about 10%. In a few test crystals an s electron was worth about +3.6 mm/s of shift, and a p electron −0.4."]}, "run_times": {"this_property": ["r²SCAN single point with electric field gradients (9 atoms, 1,600 k-points): 13 s on 16 vCPUs (AMD EPYC).", "r²SCAN single point with electric field gradients (9 atoms, 832 k-points): 1.9 min on 4 vCPUs (Intel Xeon).", "r²SCAN single point (9 atoms, 360 k-points): 39 s on 4 vCPUs (Intel Xeon).", "Together these used 13 vCPU-minutes."]}}